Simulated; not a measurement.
{"material": "amorphous Ti₀.₇Y₀.₃O₁.₈₅ on 4H-SiC", "family": "amorphous insulators on GaN and silicon carbide", "design": {"channel": "4H-SiC", "host": "Ti", "guest": "Y", "share": 0.3, "nitrogen": 0}, "what": "one periodic stack of amorphous Ti₀.₇Y₀.₃O₁.₈₅ and 4H-SiC(0001), with two interfaces", "formula": "Ti23Y10C120H24O73Si120", "method": "Quenched from the melt with the learned potential PET-MAD, and partly relaxed in r²SCAN with the channel's inner planes held. The barriers use this stack's line-up, HSE06 edges for the channel, and dielectric-dependent PBE0 edges for the vibrating glass. The channel is two mirrored halves, whose backs are capped with hydrogen and face each other across a gap.", "check_against_measurements": {"summary": "Barriers for holes were compared with 18 photoemission values from three groups, mostly of simple oxides on GaN. A change of insulator within one group's values was 0.63 eV off, against 1.03 eV for predicting no change, but among the metal oxides alone it was hardly better than predicting no change. Barriers for electrons failed the same check (1.6 eV off, no better than no change), and oxynitrides, the interface's own dipole and the other properties are unchecked.", "properties": {"barrier for holes": {"bar": "missed, with an error in a change of 0.63 eV, where 0.5 was allowed and predicting no change gives 1.03", "least_change_taken_as_resolved": "0.65 eV"}}, "failed": {"barrier for electrons": "an error in a change of 1.63 eV, against a bar of 0.50 and 1.60 for predicting no change"}}, "known_limit": "Against 12 measured cases on GaN and SiC, ten of this method's conduction edges were within about 0.8 eV, as often high as low. MgO's was about 3 eV too low, and that of an oxide of Al and Ti 1.5 eV too high. So a change in the barrier for electrons between insulators was no better than predicting none.", "caveats": ["By our own rule, a cell is partly crystallised if its cations' strongest Bragg peak is over half a perfect crystal's. Glassy ones have 0.15 to 0.4 of it, and some lie between.", "The hybrid's gaps of these glasses can miss those of real films by about 2 eV either way. Silica's is 9.9 eV against a measured 8.9 (Afanas'ev and Stesmans, 2000), and MgO's barriers on GaN are 2.3 eV for holes and 0.1 for electrons, against a measured 1.2 and 2.8 (Supardan and colleagues, 2019)."], "quench_ps": 13.8, "partly_crystallised": false, "strongest_bragg_peak_of_the_cations": 0.36, "barriers_ev": {"electrons": -0.557, "holes": 2.326}, "r2scan_gap_at_one_k_point_ev": 1.381, "largest_force_left_ev_angstrom": 0.294, "structure_from_learned_potential": {"lattice_angstrom": [[9.228, 5.328, 0.0], [-9.228, 5.328, 0.0], [0.0, 0.0, 44.058]], "sites_fractional": [["Si", 0.9962, 0.4997, 0.6193], ["Si", 0.163, 0.8266, 0.62], ["Si", 0.9981, 0.9973, 0.6238], ["Si", 0.1636, 0.3313, 0.6233], ["Si", 0.33, 0.6661, 0.6241], ["Si", 0.3277, 0.1618, 0.6243], ["Si", 0.4974, 0.4966, 0.6242], ["Si", 0.6617, 0.8277, 0.6241], ["Si", 0.501, 0.9979, 0.6229], ["Si", 0.6682, 0.3351, 0.6233], ["Si", 0.833, 0.6669, 0.6231], ["Si", 0.833, 0.1692, 0.6233], ["C", 0.1666, 0.6633, 0.6067], ["C", 0.3328, 0.9978, 0.6091], ["C", 0.1644, 0.1646, 0.6084], ["C", 0.3326, 0.5005, 0.6095], ["C", 0.4975, 0.8302, 0.6088], ["C", 0.4972, 0.3298, 0.6098], ["C", 0.6637, 0.664, 0.6089], ["C", 0.8296, 0.9981, 0.6102], ["C", 0.6652, 0.1663, 0.6087], ["C", 0.83, 0.5, 0.6069], ["C", 0.9986, 0.8322, 0.6075], ["C", 0.9984, 0.3322, 0.6076], ["Si", 0.1672, 0.666, 0.5643], ["Si", 0.3335, 0.0003, 0.5654], ["Si", 0.1664, 0.1662, 0.5656], ["Si", 0.3335, 0.5005, 0.5658], ["Si", 0.4995, 0.8323, 0.5654], ["Si", 0.4993, 0.3327, 0.5659], ["Si", 0.6658, 0.6662, 0.5657], ["Si", 0.8325, 0.9995, 0.566], ["Si", 0.6664, 0.1667, 0.5654], ["Si", 0.8322, 0.5, 0.5647], ["Si", 0.9995, 0.8332, 0.565], ["Si", 0.9996, 0.3326, 0.5649], ["C", 0.1667, 0.5, 0.5507], ["C", 0.3333, 0.8333, 0.5507], ["C", 0.1667, 1.0, 0.5507], ["C", 0.3333, 0.3333, 0.5507], ["C", 0.5, 0.6667, 0.5507], ["C", 0.5, 0.1667, 0.5507], ["C", 0.6667, 0.5, 0.5507], ["C", 0.8333, 0.8333, 0.5507], ["C", 0.6667, 1.0, 0.5507], ["C", 0.8333, 0.3333, 0.5507], ["C", 0.0, 0.6667, 0.5507], ["C", 0.0, 0.1667, 0.5507], ["Si", 0.1667, 0.5, 0.5077], ["Si", 0.3333, 0.8333, 0.5077], ["Si", 0.1667, 1.0, 0.5077], ["Si", 0.3333, 0.3333, 0.5077], ["Si", 0.5, 0.6667, 0.5077], ["Si", 0.5, 0.1667, 0.5077], ["Si", 0.6667, 0.5, 0.5077], ["Si", 0.8333, 0.8333, 0.5077], ["Si", 0.6667, 1.0, 0.5077], ["Si", 0.8333, 0.3333, 0.5077], ["Si", 0.0, 0.6667, 0.5077], ["Si", 0.0, 0.1667, 0.5077], ["C", 0.1667, 0.6667, 0.4934], ["C", 0.3333, 0.0, 0.4934], ["C", 0.1667, 0.1667, 0.4934], ["C", 0.3333, 0.5, 0.4934], ["C", 0.5, 0.8333, 0.4934], ["C", 0.5, 0.3333, 0.4934], ["C", 0.6667, 0.6667, 0.4934], ["C", 0.8333, 0.0, 0.4934], ["C", 0.6667, 0.1667, 0.4934], ["C", 0.8333, 0.5, 0.4934], ["C", 0.0, 0.8333, 0.4934], ["C", 0.0, 0.3333, 0.4934], ["Si", 0.1667, 0.6667, 0.4505], ["Si", 0.3333, 0.0, 0.4505], ["Si", 0.1667, 0.1667, 0.4505], ["Si", 0.3333, 0.5, 0.4505], ["Si", 0.5, 0.8333, 0.4505], ["Si", 0.5, 0.3333, 0.4505], ["Si", 0.6667, 0.6667, 0.4505], ["Si", 0.8333, 0.0, 0.4505], ["Si", 0.6667, 0.1667, 0.4505], ["Si", 0.8333, 0.5, 0.4505], ["Si", 0.0, 0.8333, 0.4505], ["Si", 0.0, 0.3333, 0.4505], ["C", 1.0, 0.5, 0.4364], ["C", 0.1667, 0.8333, 0.4364], ["C", 0.0, 0.0, 0.4364], ["C", 0.1667, 0.3333, 0.4364], ["C", 0.3333, 0.6667, 0.4364], ["C", 0.3333, 0.1667, 0.4364], ["C", 0.5, 0.5, 0.4364], ["C", 0.6667, 0.8333, 0.4364], ["C", 0.5, 1.0, 0.4364], ["C", 0.6667, 0.3333, 0.4364], ["C", 0.8333, 0.6667, 0.4364], ["C", 0.8333, 0.1667, 0.4364], ["Si", 1.0, 0.5, 0.3934], ["Si", 0.1667, 0.8333, 0.3934], ["Si", 0.0, 0.0, 0.3934], ["Si", 0.1667, 0.3333, 0.3934], ["Si", 0.3333, 0.6667, 0.3934], ["Si", 0.3333, 0.1667, 0.3934], ["Si", 0.5, 0.5, 0.3934], ["Si", 0.6667, 0.8333, 0.3934], ["Si", 0.5, 1.0, 0.3934], ["Si", 0.6667, 0.3333, 0.3934], ["Si", 0.8333, 0.6667, 0.3934], ["Si", 0.8333, 0.1667, 0.3934], ["C", 0.1667, 0.6667, 0.3791], ["C", 0.3333, 0.0, 0.3791], ["C", 0.1667, 0.1667, 0.3791], ["C", 0.3333, 0.5, 0.3791], ["C", 0.5, 0.8333, 0.3791], ["C", 0.5, 0.3333, 0.3791], ["C", 0.6667, 0.6667, 0.3791], ["C", 0.8333, 0.0, 0.3791], ["C", 0.6667, 0.1667, 0.3791], ["C", 0.8333, 0.5, 0.3791], ["C", 0.0, 0.8333, 0.3791], ["C", 0.0, 0.3333, 0.3791], ["H", 0.1667, 0.6667, 0.3548], ["H", 0.3333, 0.0, 0.3548], ["H", 0.1667, 0.1667, 0.3548], ["H", 0.3333, 0.5, 0.3548], ["H", 0.5, 0.8333, 0.3548], ["H", 0.5, 0.3333, 0.3548], ["H", 0.6667, 0.6667, 0.3548], ["H", 0.8333, 0.0, 0.3548], ["H", 0.6667, 0.1667, 0.3548], ["H", 0.8333, 0.5, 0.3548], ["H", 0.0, 0.8333, 0.3548], ["H", 0.0, 0.3333, 0.3548], ["Si", 0.9982, 0.504, 0.9979], ["Si", 0.1655, 0.8341, 0.9999], ["Si", 0.9975, 0.9991, 0.9992], ["Si", 0.1607, 0.3312, 0.9994], ["Si", 0.3276, 0.6639, 0.9974], ["Si", 0.3335, 0.1661, 0.0004], ["Si", 0.4986, 0.5011, 0.0002], ["Si", 0.6646, 0.8335, 0.9999], ["Si", 0.5003, 0.998, 0.0005], ["Si", 0.6601, 0.3298, 0.999], ["Si", 0.8307, 0.6697, 0.9998], ["Si", 0.8308, 0.1674, 0.9994], ["C", 0.1644, 0.6666, 0.0139], ["C", 0.3342, 0.0001, 0.0142], ["C", 0.1643, 0.1651, 0.0133], ["C", 0.3286, 0.4983, 0.0134], ["C", 0.497, 0.83, 0.0134], ["C", 0.4979, 0.3332, 0.0146], ["C", 0.6652, 0.6686, 0.0144], ["C", 0.8319, 0.0008, 0.0139], ["C", 0.6652, 0.1663, 0.0142], ["C", 0.8288, 0.4999, 0.0126], ["C", 0.9983, 0.8343, 0.0141], ["C", 0.9966, 0.3347, 0.0133], ["Si", 0.1663, 0.6662, 0.0566], ["Si", 0.3337, 1.0, 0.0571], ["Si", 0.1662, 0.1664, 0.0568], ["Si", 0.332, 0.4997, 0.0565], ["Si", 0.4992, 0.8323, 0.0567], ["Si", 0.4998, 0.3333, 0.0571], ["Si", 0.6666, 0.6672, 0.0571], ["Si", 0.8331, 0.0001, 0.0569], ["Si", 0.6666, 0.1668, 0.057], ["Si", 0.8326, 0.5, 0.0563], ["Si", 0.9996, 0.8335, 0.057], ["Si", 0.9996, 0.334, 0.0566], ["C", 0.1667, 0.5, 0.0713], ["C", 0.3333, 0.8333, 0.0713], ["C", 0.1667, 1.0, 0.0713], ["C", 0.3333, 0.3333, 0.0713], ["C", 0.5, 0.6667, 0.0713], ["C", 0.5, 0.1667, 0.0713], ["C", 0.6667, 0.5, 0.0713], ["C", 0.8333, 0.8333, 0.0713], ["C", 0.6667, 1.0, 0.0713], ["C", 0.8333, 0.3333, 0.0713], ["C", 0.0, 0.6667, 0.0713], ["C", 0.0, 0.1667, 0.0713], ["Si", 0.1667, 0.5, 0.1143], ["Si", 0.3333, 0.8333, 0.1143], ["Si", 0.1667, 1.0, 0.1143], ["Si", 0.3333, 0.3333, 0.1143], ["Si", 0.5, 0.6667, 0.1143], ["Si", 0.5, 0.1667, 0.1143], ["Si", 0.6667, 0.5, 0.1143], ["Si", 0.8333, 0.8333, 0.1143], ["Si", 0.6667, 1.0, 0.1143], ["Si", 0.8333, 0.3333, 0.1143], ["Si", 0.0, 0.6667, 0.1143], ["Si", 0.0, 0.1667, 0.1143], ["C", 0.1667, 0.6667, 0.1286], ["C", 0.3333, 0.0, 0.1286], ["C", 0.1667, 0.1667, 0.1286], ["C", 0.3333, 0.5, 0.1286], ["C", 0.5, 0.8333, 0.1286], ["C", 0.5, 0.3333, 0.1286], ["C", 0.6667, 0.6667, 0.1286], ["C", 0.8333, 0.0, 0.1286], ["C", 0.6667, 0.1667, 0.1286], ["C", 0.8333, 0.5, 0.1286], ["C", 0.0, 0.8333, 0.1286], ["C", 0.0, 0.3333, 0.1286], ["Si", 0.1667, 0.6667, 0.1715], ["Si", 0.3333, 0.0, 0.1715], ["Si", 0.1667, 0.1667, 0.1715], ["Si", 0.3333, 0.5, 0.1715], ["Si", 0.5, 0.8333, 0.1715], ["Si", 0.5, 0.3333, 0.1715], ["Si", 0.6667, 0.6667, 0.1715], ["Si", 0.8333, 0.0, 0.1715], ["Si", 0.6667, 0.1667, 0.1715], ["Si", 0.8333, 0.5, 0.1715], ["Si", 0.0, 0.8333, 0.1715], ["Si", 0.0, 0.3333, 0.1715], ["C", 1.0, 0.5, 0.1856], ["C", 0.1667, 0.8333, 0.1856], ["C", 0.0, 0.0, 0.1856], ["C", 0.1667, 0.3333, 0.1856], ["C", 0.3333, 0.6667, 0.1856], ["C", 0.3333, 0.1667, 0.1856], ["C", 0.5, 0.5, 0.1856], ["C", 0.6667, 0.8333, 0.1856], ["C", 0.5, 1.0, 0.1856], ["C", 0.6667, 0.3333, 0.1856], ["C", 0.8333, 0.6667, 0.1856], ["C", 0.8333, 0.1667, 0.1856], ["Si", 1.0, 0.5, 0.2286], ["Si", 0.1667, 0.8333, 0.2286], ["Si", 0.0, 0.0, 0.2286], ["Si", 0.1667, 0.3333, 0.2286], ["Si", 0.3333, 0.6667, 0.2286], ["Si", 0.3333, 0.1667, 0.2286], ["Si", 0.5, 0.5, 0.2286], ["Si", 0.6667, 0.8333, 0.2286], ["Si", 0.5, 1.0, 0.2286], ["Si", 0.6667, 0.3333, 0.2286], ["Si", 0.8333, 0.6667, 0.2286], ["Si", 0.8333, 0.1667, 0.2286], ["C", 0.1667, 0.6667, 0.2429], ["C", 0.3333, 0.0, 0.2429], ["C", 0.1667, 0.1667, 0.2429], ["C", 0.3333, 0.5, 0.2429], ["C", 0.5, 0.8333, 0.2429], ["C", 0.5, 0.3333, 0.2429], ["C", 0.6667, 0.6667, 0.2429], ["C", 0.8333, 0.0, 0.2429], ["C", 0.6667, 0.1667, 0.2429], ["C", 0.8333, 0.5, 0.2429], ["C", 0.0, 0.8333, 0.2429], ["C", 0.0, 0.3333, 0.2429], ["H", 0.1667, 0.6667, 0.2672], ["H", 0.3333, 0.0, 0.2672], ["H", 0.1667, 0.1667, 0.2672], ["H", 0.3333, 0.5, 0.2672], ["H", 0.5, 0.8333, 0.2672], ["H", 0.5, 0.3333, 0.2672], ["H", 0.6667, 0.6667, 0.2672], ["H", 0.8333, 0.0, 0.2672], ["H", 0.6667, 0.1667, 0.2672], ["H", 0.8333, 0.5, 0.2672], ["H", 0.0, 0.8333, 0.2672], ["H", 0.0, 0.3333, 0.2672], ["O", 0.9952, 0.5139, 0.961], ["Ti", 0.9907, 0.2036, 0.9307], ["O", 0.5972, 0.5036, 0.8297], ["Ti", 0.4138, 0.6504, 0.8778], ["O", 0.4498, 0.0194, 0.7765], ["O", 0.502, 0.505, 0.964], ["O", 0.1202, 0.2955, 0.7613], ["Ti", 0.7046, 0.9103, 0.749], ["O", 0.1205, 0.9457, 0.783], ["O", 0.7269, 0.2522, 0.7171], ["Y", 0.3076, 0.3258, 0.6918], ["O", 0.2471, 0.6139, 0.7608], ["O", 0.8113, 0.5839, 0.7275], ["O", 0.6758, 0.8459, 0.9614], ["O", 0.2963, 0.7823, 0.8679], ["O", 0.8372, 0.1944, 0.6604], ["O", 0.5425, 0.8454, 0.9004], ["Ti", 0.4118, 0.5856, 0.7459], ["O", 0.495, 0.4873, 0.6619], ["Ti", 0.0815, 0.0857, 0.7613], ["Ti", 0.1413, 0.6439, 0.6827], ["Ti", 0.6273, 0.6599, 0.8118], ["O", 0.639, 0.8099, 0.662], ["O", 0.2618, 0.2732, 0.8434], ["O", 0.6911, 0.3471, 0.6605], ["Y", 0.7581, 0.9392, 0.8651], ["O", 0.7174, 0.461, 0.8862], ["Y", 0.144, 0.6227, 0.8312], ["Ti", 0.4807, 0.321, 0.7589], ["O", 0.7861, 0.6761, 0.7856], ["Ti", 0.4602, 0.1294, 0.935], ["Ti", 0.2134, 0.0816, 0.8212], ["O", 0.1656, 0.3324, 0.6597], ["O", 0.276, 0.4916, 0.7175], ["O", 0.3809, 0.0942, 0.8492], ["Ti", 0.8303, 0.8394, 0.9396], ["Ti", 0.5715, 0.0905, 0.7373], ["O", 0.8926, 0.9597, 0.7521], ["O", 0.4461, 0.5099, 0.892], ["O", 0.8291, 0.1646, 0.9618], ["O", 0.1371, 0.7577, 0.7135], ["O", 0.0215, 0.4612, 0.7064], ["O", 0.354, 0.9663, 0.9112], ["O", 0.6546, 0.3842, 0.7754], ["O", 0.1362, 0.4146, 0.8219], ["O", 0.6455, 0.3102, 0.9619], ["Ti", 0.8308, 0.3324, 0.6839], ["O", 0.9907, 0.5108, 0.6565], ["O", 0.1563, 0.8037, 0.6571], ["O", 0.5715, 0.7341, 0.7234], ["O", 0.4125, 0.4984, 0.7842], ["O", 0.684, 0.0501, 0.7687], ["Ti", 0.2244, 0.3416, 0.7993], ["O", 0.5128, 0.9995, 0.9627], ["O", 0.4862, 0.4541, 0.7296], ["O", 0.1721, 0.1164, 0.7246], ["O", 0.6365, 0.1395, 0.9135], ["Y", 0.3483, 0.3639, 0.9329], ["O", 0.8188, 0.7819, 0.8989], ["O", 0.4559, 0.2582, 0.9101], ["Ti", 0.8592, 0.6427, 0.8796], ["O", 0.0281, 0.6785, 0.7887], ["Y", 0.1901, 0.718, 0.9303], ["O", 0.8221, 0.0165, 0.9158], ["O", 0.3133, 0.1489, 0.6618], ["O", 0.9822, 0.9936, 0.9611], ["O", 0.5806, 0.99, 0.842], ["Y", 0.2395, 0.8249, 0.7606], ["Y", 0.8163, 0.3962, 0.9261], ["O", 0.4297, 0.908, 0.7214], ["O", 0.3267, 0.2218, 0.7863], ["O", 0.6898, 0.0001, 0.7125], ["O", 0.0812, 0.9293, 0.8404], ["Ti", 0.4241, 0.9691, 0.8701], ["O", 0.462, 0.1838, 0.7327], ["O", 0.9781, 0.6289, 0.9058], ["O", 0.1667, 0.8418, 0.9635], ["O", 0.318, 0.6637, 0.9607], ["O", 0.513, 0.9866, 0.6604], ["O", 0.1458, 0.3131, 0.9618], ["O", 0.9498, 0.6515, 0.8427], ["Ti", 0.956, 0.7828, 0.8105], ["O", 0.5152, 0.7021, 0.8439], ["O", 0.0786, 0.1361, 0.8043], ["O", 0.963, 0.3244, 0.9103], ["Ti", 0.5195, 0.9261, 0.8013], ["O", 0.9414, 0.4361, 0.764], ["Y", 0.1407, 0.9563, 0.6881], ["Ti", 0.0911, 0.4459, 0.7443], ["Ti", 0.1168, 0.3039, 0.8653], ["O", 0.3428, 0.1681, 0.9629], ["O", 0.795, 0.8038, 0.8326], ["Ti", 0.642, 0.9877, 0.9313], ["O", 0.8277, 0.6955, 0.9624], ["O", 0.0001, 0.9875, 0.6603], ["O", 0.8315, 0.6709, 0.6596], ["O", 0.3189, 0.6797, 0.6628], ["O", 0.2098, 0.5179, 0.8746], ["O", 0.9433, 0.1618, 0.8584], ["O", 0.1446, 0.2345, 0.9038], ["Ti", 0.8352, 0.5366, 0.7638], ["Ti", 0.5398, 0.8765, 0.6884], ["O", 0.3307, 0.795, 0.8072], ["Y", 0.675, 0.6198, 0.694], ["Y", 0.4902, 0.3448, 0.8637], ["O", 0.5783, 0.7907, 0.7826]]}, "structure_after_r2scan": {"lattice_angstrom": [[9.228, 5.328, 0.0], [-9.228, 5.328, 0.0], [0.0, 0.0, 44.058]], "sites_fractional": [["Si", 0.9973, 0.4988, 0.6188], ["Si", 0.1633, 0.8258, 0.6196], ["Si", 0.9995, 0.9962, 0.6234], ["Si", 0.1669, 0.3302, 0.6229], ["Si", 0.3295, 0.6637, 0.6229], ["Si", 0.329, 0.1596, 0.6234], ["Si", 0.5002, 0.4974, 0.6233], ["Si", 0.6628, 0.8276, 0.6234], ["Si", 0.503, 0.9971, 0.6228], ["Si", 0.6695, 0.3339, 0.6224], ["Si", 0.8346, 0.6659, 0.6222], ["Si", 0.8351, 0.1694, 0.6224], ["C", 0.1665, 0.6627, 0.6062], ["C", 0.3343, 0.9962, 0.6089], ["C", 0.1654, 0.1631, 0.6081], ["C", 0.3342, 0.4995, 0.6089], ["C", 0.4982, 0.8294, 0.6086], ["C", 0.4984, 0.3291, 0.6096], ["C", 0.6658, 0.6645, 0.6085], ["C", 0.8311, 0.9979, 0.6101], ["C", 0.6665, 0.1655, 0.6083], ["C", 0.8311, 0.4991, 0.6066], ["C", 0.9995, 0.8316, 0.6071], ["C", 0.0011, 0.3322, 0.6075], ["Si", 0.167, 0.6658, 0.5641], ["Si", 0.3338, 0.9998, 0.5653], ["Si", 0.1664, 0.1658, 0.5654], ["Si", 0.3337, 0.5003, 0.5655], ["Si", 0.4995, 0.8322, 0.5653], ["Si", 0.4995, 0.3324, 0.5657], ["Si", 0.6663, 0.6663, 0.5654], ["Si", 0.8328, 0.9996, 0.5658], ["Si", 0.6665, 0.1665, 0.5652], ["Si", 0.8324, 0.4999, 0.5644], ["Si", 0.9997, 0.8331, 0.5648], ["Si", 0.0003, 0.3327, 0.5648], ["C", 0.1667, 0.5, 0.5507], ["C", 0.3333, 0.8333, 0.5507], ["C", 0.1667, 1.0, 0.5507], ["C", 0.3333, 0.3333, 0.5507], ["C", 0.5, 0.6667, 0.5507], ["C", 0.5, 0.1667, 0.5507], ["C", 0.6667, 0.5, 0.5507], ["C", 0.8333, 0.8333, 0.5507], ["C", 0.6667, 1.0, 0.5507], ["C", 0.8333, 0.3333, 0.5507], ["C", 0.0, 0.6667, 0.5507], ["C", 0.0, 0.1667, 0.5507], ["Si", 0.1667, 0.5, 0.5077], ["Si", 0.3333, 0.8333, 0.5077], ["Si", 0.1667, 1.0, 0.5077], ["Si", 0.3333, 0.3333, 0.5077], ["Si", 0.5, 0.6667, 0.5077], ["Si", 0.5, 0.1667, 0.5077], ["Si", 0.6667, 0.5, 0.5077], ["Si", 0.8333, 0.8333, 0.5077], ["Si", 0.6667, 1.0, 0.5077], ["Si", 0.8333, 0.3333, 0.5077], ["Si", 0.0, 0.6667, 0.5077], ["Si", 0.0, 0.1667, 0.5077], ["C", 0.1667, 0.6667, 0.4934], ["C", 0.3333, 0.0, 0.4934], ["C", 0.1667, 0.1667, 0.4934], ["C", 0.3333, 0.5, 0.4934], ["C", 0.5, 0.8333, 0.4934], ["C", 0.5, 0.3333, 0.4934], ["C", 0.6667, 0.6667, 0.4934], ["C", 0.8333, 0.0, 0.4934], ["C", 0.6667, 0.1667, 0.4934], ["C", 0.8333, 0.5, 0.4934], ["C", 0.0, 0.8333, 0.4934], ["C", 0.0, 0.3333, 0.4934], ["Si", 0.1667, 0.6667, 0.4505], ["Si", 0.3333, 0.0, 0.4505], ["Si", 0.1667, 0.1667, 0.4505], ["Si", 0.3333, 0.5, 0.4505], ["Si", 0.5, 0.8333, 0.4505], ["Si", 0.5, 0.3333, 0.4505], ["Si", 0.6667, 0.6667, 0.4505], ["Si", 0.8333, 0.0, 0.4505], ["Si", 0.6667, 0.1667, 0.4505], ["Si", 0.8333, 0.5, 0.4505], ["Si", 0.0, 0.8333, 0.4505], ["Si", 0.0, 0.3333, 0.4505], ["C", 1.0, 0.5, 0.4364], ["C", 0.1667, 0.8333, 0.4364], ["C", 0.0, 0.0, 0.4364], ["C", 0.1667, 0.3333, 0.4364], ["C", 0.3333, 0.6667, 0.4364], ["C", 0.3333, 0.1667, 0.4364], ["C", 0.5, 0.5, 0.4364], ["C", 0.6667, 0.8333, 0.4364], ["C", 0.5, 1.0, 0.4364], ["C", 0.6667, 0.3333, 0.4364], ["C", 0.8333, 0.6667, 0.4364], ["C", 0.8333, 0.1667, 0.4364], ["Si", 1.0, 0.5, 0.3934], ["Si", 0.1667, 0.8333, 0.3934], ["Si", 0.0, 0.0, 0.3934], ["Si", 0.1667, 0.3333, 0.3934], ["Si", 0.3333, 0.6667, 0.3934], ["Si", 0.3333, 0.1667, 0.3934], ["Si", 0.5, 0.5, 0.3934], ["Si", 0.6667, 0.8333, 0.3934], ["Si", 0.5, 1.0, 0.3934], ["Si", 0.6667, 0.3333, 0.3934], ["Si", 0.8333, 0.6667, 0.3934], ["Si", 0.8333, 0.1667, 0.3934], ["C", 0.1667, 0.6667, 0.3791], ["C", 0.3333, 0.0, 0.3791], ["C", 0.1667, 0.1667, 0.3791], ["C", 0.3333, 0.5, 0.3791], ["C", 0.5, 0.8333, 0.3791], ["C", 0.5, 0.3333, 0.3791], ["C", 0.6667, 0.6667, 0.3791], ["C", 0.8333, 0.0, 0.3791], ["C", 0.6667, 0.1667, 0.3791], ["C", 0.8333, 0.5, 0.3791], ["C", 0.0, 0.8333, 0.3791], ["C", 0.0, 0.3333, 0.3791], ["H", 0.1667, 0.6667, 0.3548], ["H", 0.3333, 0.0, 0.3548], ["H", 0.1667, 0.1667, 0.3548], ["H", 0.3333, 0.5, 0.3548], ["H", 0.5, 0.8333, 0.3548], ["H", 0.5, 0.3333, 0.3548], ["H", 0.6667, 0.6667, 0.3548], ["H", 0.8333, 0.0, 0.3548], ["H", 0.6667, 0.1667, 0.3548], ["H", 0.8333, 0.5, 0.3548], ["H", 0.0, 0.8333, 0.3548], ["H", 0.0, 0.3333, 0.3548], ["Si", 0.0024, 0.508, 0.9987], ["Si", 0.1679, 0.8367, 0.0], ["Si", 0.0002, 0.0005, 0.0004], ["Si", 0.1629, 0.3343, 0.9998], ["Si", 0.331, 0.667, 0.9975], ["Si", 0.3355, 0.1692, 0.0004], ["Si", 0.5015, 0.5038, 0.0002], ["Si", 0.6681, 0.8363, 0.0003], ["Si", 0.5024, 0.0013, 0.0004], ["Si", 0.6636, 0.3316, 0.9991], ["Si", 0.8328, 0.6701, 0.9998], ["Si", 0.8326, 0.169, 0.0003], ["C", 0.1681, 0.6699, 0.0141], ["C", 0.3361, 0.003, 0.014], ["C", 0.1668, 0.1679, 0.0134], ["C", 0.3314, 0.5008, 0.0133], ["C", 0.4999, 0.8332, 0.0131], ["C", 0.5007, 0.3355, 0.0143], ["C", 0.6679, 0.6707, 0.0143], ["C", 0.8345, 0.0029, 0.0143], ["C", 0.6668, 0.168, 0.0144], ["C", 0.8312, 0.5013, 0.0127], ["C", 0.9998, 0.8346, 0.0143], ["C", 0.9986, 0.3371, 0.0135], ["Si", 0.167, 0.6669, 0.0567], ["Si", 0.3342, 0.0005, 0.0571], ["Si", 0.1668, 0.1668, 0.0569], ["Si", 0.3324, 0.5002, 0.0565], ["Si", 0.4996, 0.8328, 0.0567], ["Si", 0.5002, 0.3335, 0.057], ["Si", 0.667, 0.6675, 0.0572], ["Si", 0.8334, 0.0003, 0.0572], ["Si", 0.6666, 0.167, 0.0572], ["Si", 0.8327, 0.5002, 0.0565], ["Si", 0.9997, 0.8331, 0.0571], ["Si", 0.9998, 0.3344, 0.0567], ["C", 0.1667, 0.5, 0.0713], ["C", 0.3333, 0.8333, 0.0713], ["C", 0.1667, 1.0, 0.0713], ["C", 0.3333, 0.3333, 0.0713], ["C", 0.5, 0.6667, 0.0713], ["C", 0.5, 0.1667, 0.0713], ["C", 0.6667, 0.5, 0.0713], ["C", 0.8333, 0.8333, 0.0713], ["C", 0.6667, 1.0, 0.0713], ["C", 0.8333, 0.3333, 0.0713], ["C", 0.0, 0.6667, 0.0713], ["C", 0.0, 0.1667, 0.0713], ["Si", 0.1667, 0.5, 0.1143], ["Si", 0.3333, 0.8333, 0.1143], ["Si", 0.1667, 1.0, 0.1143], ["Si", 0.3333, 0.3333, 0.1143], ["Si", 0.5, 0.6667, 0.1143], ["Si", 0.5, 0.1667, 0.1143], ["Si", 0.6667, 0.5, 0.1143], ["Si", 0.8333, 0.8333, 0.1143], ["Si", 0.6667, 1.0, 0.1143], ["Si", 0.8333, 0.3333, 0.1143], ["Si", 0.0, 0.6667, 0.1143], ["Si", 0.0, 0.1667, 0.1143], ["C", 0.1667, 0.6667, 0.1286], ["C", 0.3333, 0.0, 0.1286], ["C", 0.1667, 0.1667, 0.1286], ["C", 0.3333, 0.5, 0.1286], ["C", 0.5, 0.8333, 0.1286], ["C", 0.5, 0.3333, 0.1286], ["C", 0.6667, 0.6667, 0.1286], ["C", 0.8333, 0.0, 0.1286], ["C", 0.6667, 0.1667, 0.1286], ["C", 0.8333, 0.5, 0.1286], ["C", 0.0, 0.8333, 0.1286], ["C", 0.0, 0.3333, 0.1286], ["Si", 0.1667, 0.6667, 0.1715], ["Si", 0.3333, 0.0, 0.1715], ["Si", 0.1667, 0.1667, 0.1715], ["Si", 0.3333, 0.5, 0.1715], ["Si", 0.5, 0.8333, 0.1715], ["Si", 0.5, 0.3333, 0.1715], ["Si", 0.6667, 0.6667, 0.1715], ["Si", 0.8333, 0.0, 0.1715], ["Si", 0.6667, 0.1667, 0.1715], ["Si", 0.8333, 0.5, 0.1715], ["Si", 0.0, 0.8333, 0.1715], ["Si", 0.0, 0.3333, 0.1715], ["C", 1.0, 0.5, 0.1856], ["C", 0.1667, 0.8333, 0.1856], ["C", 0.0, 0.0, 0.1856], ["C", 0.1667, 0.3333, 0.1856], ["C", 0.3333, 0.6667, 0.1856], ["C", 0.3333, 0.1667, 0.1856], ["C", 0.5, 0.5, 0.1856], ["C", 0.6667, 0.8333, 0.1856], ["C", 0.5, 1.0, 0.1856], ["C", 0.6667, 0.3333, 0.1856], ["C", 0.8333, 0.6667, 0.1856], ["C", 0.8333, 0.1667, 0.1856], ["Si", 1.0, 0.5, 0.2286], ["Si", 0.1667, 0.8333, 0.2286], ["Si", 0.0, 0.0, 0.2286], ["Si", 0.1667, 0.3333, 0.2286], ["Si", 0.3333, 0.6667, 0.2286], ["Si", 0.3333, 0.1667, 0.2286], ["Si", 0.5, 0.5, 0.2286], ["Si", 0.6667, 0.8333, 0.2286], ["Si", 0.5, 1.0, 0.2286], ["Si", 0.6667, 0.3333, 0.2286], ["Si", 0.8333, 0.6667, 0.2286], ["Si", 0.8333, 0.1667, 0.2286], ["C", 0.1667, 0.6667, 0.2429], ["C", 0.3333, 0.0, 0.2429], ["C", 0.1667, 0.1667, 0.2429], ["C", 0.3333, 0.5, 0.2429], ["C", 0.5, 0.8333, 0.2429], ["C", 0.5, 0.3333, 0.2429], ["C", 0.6667, 0.6667, 0.2429], ["C", 0.8333, 0.0, 0.2429], ["C", 0.6667, 0.1667, 0.2429], ["C", 0.8333, 0.5, 0.2429], ["C", 0.0, 0.8333, 0.2429], ["C", 0.0, 0.3333, 0.2429], ["H", 0.1667, 0.6667, 0.2672], ["H", 0.3333, 0.0, 0.2672], ["H", 0.1667, 0.1667, 0.2672], ["H", 0.3333, 0.5, 0.2672], ["H", 0.5, 0.8333, 0.2672], ["H", 0.5, 0.3333, 0.2672], ["H", 0.6667, 0.6667, 0.2672], ["H", 0.8333, 0.0, 0.2672], ["H", 0.6667, 0.1667, 0.2672], ["H", 0.8333, 0.5, 0.2672], ["H", 0.0, 0.8333, 0.2672], ["H", 0.0, 0.3333, 0.2672], ["O", 0.0044, 0.5249, 0.962], ["Ti", 0.9918, 0.2368, 0.9308], ["O", 0.6003, 0.5268, 0.8253], ["Ti", 0.4495, 0.6844, 0.8799], ["O", 0.4703, 0.0398, 0.7815], ["O", 0.5085, 0.5102, 0.964], ["O", 0.1125, 0.2894, 0.7626], ["Ti", 0.7179, 0.9252, 0.7485], ["O", 0.1255, 0.9346, 0.7722], ["O", 0.7307, 0.2539, 0.7168], ["Y", 0.3223, 0.3236, 0.6898], ["O", 0.2582, 0.6184, 0.7565], ["O", 0.8356, 0.6154, 0.7273], ["O", 0.6857, 0.8514, 0.9617], ["O", 0.3502, 0.8145, 0.8696], ["O", 0.8416, 0.1968, 0.6598], ["O", 0.5658, 0.8526, 0.9054], ["Ti", 0.4094, 0.5796, 0.7415], ["O", 0.5037, 0.4934, 0.6609], ["Ti", 0.088, 0.0776, 0.7594], ["Ti", 0.1477, 0.6468, 0.6818], ["Ti", 0.6883, 0.7079, 0.8154], ["O", 0.6435, 0.8106, 0.6616], ["O", 0.2829, 0.2836, 0.8484], ["O", 0.6946, 0.3449, 0.6598], ["Y", 0.7893, 0.9629, 0.8677], ["O", 0.7496, 0.5128, 0.8849], ["Y", 0.1878, 0.6495, 0.8336], ["Ti", 0.5018, 0.3595, 0.7608], ["O", 0.8287, 0.7008, 0.788], ["Ti", 0.4703, 0.1478, 0.9356], ["Ti", 0.2829, 0.1269, 0.8259], ["O", 0.1745, 0.33, 0.6592], ["O", 0.2687, 0.4675, 0.7164], ["O", 0.4378, 0.1432, 0.8532], ["Ti", 0.842, 0.8444, 0.9413], ["Ti", 0.5831, 0.1251, 0.7416], ["O", 0.8981, 0.9572, 0.7512], ["O", 0.4651, 0.5314, 0.8938], ["O", 0.8268, 0.1626, 0.9626], ["O", 0.169, 0.7703, 0.713], ["O", 0.0266, 0.4649, 0.7059], ["O", 0.3544, 0.9887, 0.9113], ["O", 0.6786, 0.4099, 0.7732], ["O", 0.1645, 0.429, 0.8216], ["O", 0.6549, 0.3158, 0.9615], ["Ti", 0.836, 0.3351, 0.6822], ["O", 0.9918, 0.5081, 0.6561], ["O", 0.1552, 0.8026, 0.6567], ["O", 0.567, 0.7495, 0.7237], ["O", 0.4036, 0.4784, 0.7767], ["O", 0.7014, 0.0659, 0.7682], ["Ti", 0.2273, 0.3363, 0.7974], ["O", 0.5183, 0.0086, 0.9623], ["O", 0.5102, 0.4739, 0.7258], ["O", 0.1788, 0.1254, 0.7231], ["O", 0.6243, 0.1253, 0.9086], ["Y", 0.3528, 0.3758, 0.9333], ["O", 0.8503, 0.8183, 0.9003], ["O", 0.4824, 0.2872, 0.9112], ["Ti", 0.8997, 0.69, 0.8771], ["O", 0.0689, 0.6886, 0.7894], ["Y", 0.219, 0.7473, 0.9299], ["O", 0.8421, 0.0457, 0.916], ["O", 0.316, 0.1437, 0.6611], ["O", 0.9887, 0.9908, 0.9623], ["O", 0.612, 0.0156, 0.8438], ["Y", 0.2705, 0.839, 0.7602], ["Y", 0.8324, 0.4596, 0.929], ["O", 0.4718, 0.9479, 0.7238], ["O", 0.3738, 0.2454, 0.7931], ["O", 0.7368, 0.0067, 0.7095], ["O", 0.1703, 0.9378, 0.8324], ["Ti", 0.4713, 0.0099, 0.8748], ["O", 0.4642, 0.2058, 0.7371], ["O", 0.0087, 0.6738, 0.9061], ["O", 0.1721, 0.8487, 0.9637], ["O", 0.3256, 0.6704, 0.9607], ["O", 0.5221, 0.9901, 0.6603], ["O", 0.1488, 0.3228, 0.9622], ["O", 0.9919, 0.6713, 0.8433], ["Ti", 0.0108, 0.802, 0.8085], ["O", 0.5787, 0.7466, 0.8496], ["O", 0.1161, 0.1341, 0.804], ["O", 0.9466, 0.3496, 0.9122], ["Ti", 0.5526, 0.949, 0.8033], ["O", 0.9503, 0.4479, 0.7626], ["Y", 0.1436, 0.9558, 0.6881], ["Ti", 0.0951, 0.4462, 0.7431], ["Ti", 0.1425, 0.3287, 0.8644], ["O", 0.3469, 0.176, 0.9625], ["O", 0.856, 0.8208, 0.8396], ["Ti", 0.6619, 0.0059, 0.9337], ["O", 0.8303, 0.6859, 0.9614], ["O", 0.0025, 0.984, 0.66], ["O", 0.835, 0.668, 0.6589], ["O", 0.3116, 0.6697, 0.6613], ["O", 0.2399, 0.5451, 0.874], ["O", 0.9693, 0.1845, 0.8571], ["O", 0.1478, 0.2686, 0.9049], ["Ti", 0.8606, 0.5617, 0.7627], ["Ti", 0.573, 0.9015, 0.6895], ["O", 0.3718, 0.7968, 0.8054], ["Y", 0.6839, 0.6381, 0.692], ["Y", 0.5283, 0.3926, 0.8655], ["O", 0.6312, 0.8184, 0.7882]]}, "definitions": "The barrier for holes is the channel's valence edge less the insulator's, and that for electrons is the insulator's conduction edge less the channel's. By our own rule, the glass's valence edge passes over one filled level for every 20 anions, which in oxides usually puts it 0.2 to 0.7 eV under the highest, and with nitrogen can put it further. Its conduction edge passes over up to as many empty levels that are spread over fewer than ten atoms.", "run_times": ["r²SCAN and HSE06 on the channel's crystal (8 atoms): 8 s on 16 vCPUs (Intel Xeon).", "melt, quench and vibrations of the glass with PET-MAD, 6 runs (97 atoms): 1,514 to 4,468 s each on 4 vCPUs (AMD EPYC).", "r²SCAN relaxation of the glass in the DFT code, 6 runs (97 atoms): 209 to 408 s each on 16 vCPUs (AMD EPYC).", "levels of the glass in the DFT code, once with HSE06 and twice with dielectric-dependent PBE0, 6 runs (97 atoms): 216 to 552 s each on 16 vCPUs (AMD EPYC, Intel Xeon).", "melt and quench of the insulator on the channel with PET-MAD, 10 runs (274 atoms): 628 to 1,758 s each on 16 vCPUs (AMD EPYC, Intel Xeon).", "r²SCAN relaxation of the stack in the DFT code, 10 runs (370 atoms): 175 to 387 s each on 16 vCPUs (AMD EPYC, Intel Xeon)."]}